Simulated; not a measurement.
{"formula": "Y2Mn4Cu3C3", "space_group": "C2/c", "property": "Bader charges", "method": {"name": "r²SCAN, with Bader's analysis of the density", "program": "our DFT code", "known_error": "In our tests on over 100 crystals, our DFT code's and VASP's mean charges of an element differed by 0.01 e in the median, and by about 0.3 e at most, in perchlorates, where our DFT code's match a calculation with all the electrons."}, "notes": ["Sites are numbered by element in the order of the structure's list, and are given only where an element's atoms differ by 0.05 e or more.", "A Bader charge is not an oxidation state: in a salt it's usually smaller, and in an alloy it also counts how the atoms share the space.", "Our own script averages the atoms' charges, and gives any maximum of the density on a bond between two like atoms of a non-metal or metalloid to those atoms.", "Electrons between the atoms, as in an electride, count as an atom's unless the density has a maximum there.", "The remaining notes are on the crystal's structure and ground state.", "r²SCAN can give a metal moments that are too large, or that the real one lacks, and can choose the wrong order."], "values": {"mean_charges_e": {"Y": 1.72, "Mn": 0.79, "Cu": -0.64, "C": -1.55}, "charges_of_unlike_sites_e": {"C1": -1.6, "C2": -1.53}, "mean_basin_volumes_Å3": {"Y": 13.8, "Mn": 10.8, "Cu": 16.9, "C": 11.3}}, "structure": {"cell": {"a": 9.166, "b": 5.261, "c": 13.253, "beta": 103.75}, "sites": [["Y", "8f", 0.0386, 0.0815, 0.8775], ["Mn", "8f", 0.1097, 0.4049, 0.0751], ["Mn", "8f", 0.2313, 0.4222, 0.4248], ["Cu", "4e", 0, 0.4236, 0.25], ["Cu", "8f", 0.2526, 0.3388, 0.7482], ["C", "4c", 0.25, 0.25, 0], ["C", "8f", 0.0906, 0.2736, 0.4992]], "relaxed_in": "r²SCAN", "starting_structure": "a calculated one from the Open Quantum Materials Database"}, "ground_state": {"method": "r²SCAN", "program": "our DFT code", "energy_above_hull_meV_per_atom": 94, "magnetic_order": "antiferromagnetic"}, "run_times": {"this_property": ["Our DFT code, r²SCAN single point with Bader charges (24 atoms, 300 k-points, spin-polarised): 4.7 min on 16 vCPUs (Intel Xeon)."]}}